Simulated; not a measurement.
{"formula": "Ce3In5", "space_group": "Cmcm", "property": "electric field gradients and quadrupole couplings", "method": {"name": "r²SCAN", "program": "dft", "known_error": "In our tests on 74 crystals, none a known magnet or with a U, 83 quadrupole couplings lay typically 10% from the measured ones, but small ones can be far off, and in four salts with nearly degenerate d orbitals Fe's Mössbauer splittings were mostly 1.6 to 3 times too large."}, "notes": ["The gradients are for atoms at rest. Vzz is the tensor's principal value of largest size. A coupling is the size of eQVzz/h, for the isotope's tabulated quadrupole moment Q (Stone, IAEA, INDC(NDS)-0833, 2021). A site's number counts its element's sites in the structure's order.", "Spin–orbit coupling is left out, which can move the gradients at and beside Ce and In. In our tests it moved some heavy elements' by next to nothing, and Bi's in Bi₂Se₃ by over half.", "The gradients are those of the magnetic state, whose order, uneven filling of the orbitals or slight distortion can give a site a gradient or an asymmetry that the structure's symmetry forbids. Where it makes a site's atoms differ, the largest is given. An NQR line leaves out the hyperfine field of that order, which would split it.", "The remaining notes are on the crystal's structure and ground state.", "r²SCAN leaves the 4f electron of trivalent Ce at the Fermi level, which can make an insulator a metal. A partly filled 4f shell has several states in r²SCAN, and a calculation can end in one that is up to 0.1 eV per atom above the lowest.", "r²SCAN can give a metal moments that are too large, or that the real one lacks, and can choose the wrong order."], "values": {"sites": {"Ce1": {"Vzz_1e21_V_per_m2": null}, "Ce2": {"Vzz_1e21_V_per_m2": null}, "In1": {"Vzz_1e21_V_per_m2": -9.77, "asymmetry": 0.54, "Vzz_axis": "along c", "isotope": "115In", "quadrupole_coupling_size_MHz": 182, "highest_NQR_line_MHz": 29.7}, "In2": {"Vzz_1e21_V_per_m2": 6.61, "asymmetry": 0.48, "Vzz_axis": "at 54° to its shortest bond (to In)", "isotope": "115In", "quadrupole_coupling_size_MHz": 123, "highest_NQR_line_MHz": 20.2}, "In3": {"Vzz_1e21_V_per_m2": 10.1, "asymmetry": 0.08, "Vzz_axis": "towards a neighbouring In", "isotope": "115In", "quadrupole_coupling_size_MHz": 188, "highest_NQR_line_MHz": 31.3}}}, "structure": {"cell": {"a": 10.267, "b": 8.393, "c": 10.545}, "sites": [["Ce", "4c", 0, 0.126, 0.25], ["Ce", "8e", 0.2937, 0, 0], ["In", "4c", 0, 0.5102, 0.25], ["In", "8f", 0, 0.1969, 0.5517], ["In", "8g", 0.2115, 0.7852, 0.25]], "relaxed_in": "r²SCAN", "starting_structure": "a calculated one from the Open Quantum Materials Database"}, "ground_state": {"method": "r²SCAN", "program": "dft", "energy_above_hull_meV_per_atom": 0, "magnetic_order": "ferrimagnetic"}, "notes_on_the_results": {"notes": ["In 10²¹ V/m², Vzz comes out as +3.12 (asymmetry 0.39) at Ce1 and +2.61 (asymmetry 0.47) at Ce2. That isn't given as a value, since the f shell may be partly filled, and this calculation can't be relied on for which of its orbitals are filled.", "By Löwdin's projections, In1's p orbital along the axis of Vzz holds 0.74 electrons, and the two across it 0.62 each on average; In2's p orbital along the axis of Vzz holds 0.65 electrons, and the two across it 0.75 each on average; In3's p orbital along the axis of Vzz holds 0.62 electrons, and the two across it 0.77 each on average. These counts move charge from anions to cations, so they compare only between sites with like neighbours, and to about 0.03 electron. In our tests an imbalance of under 0.2 electron followed the gradient poorly."]}, "run_times": {"this_property": ["r²SCAN single point with electric field gradients, 2 runs (16 atoms, spin-polarised): 3.5 min (192 k-points) and 8.0 min (500 k-points) on 16 vCPUs (AMD EPYC).", "r²SCAN single point (16 atoms, 192 k-points, spin-polarised): 4.0 min on 16 vCPUs (AMD EPYC).", "Together these used 4.1 vCPU-hours."]}}